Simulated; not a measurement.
{"formula": "Ba2ScPd3As4", "space_group": "P-4m2", "property": "plasma frequency and Fermi velocity", "method": {"name": "r²SCAN", "program": "The DFT code and BoltzTraP2 26.3.1", "known_error": "In our tests on 28 metals, its plasma frequencies missed the measured ones by 13% in the median and were mostly too high, most of all in the magnets Fe and FeSn, at 1.7 and 2.6 times the measured."}, "notes": ["BoltzTraP2 interpolated the bands from 10875 irreducible k-points. The sums over the Fermi surface are at 300 K, without spin–orbit coupling. The plasma frequency is Drude's, unscreened. All electrons are taken to have one mean free path λ, which isn't calculated. Correlations that make electrons heavier are left out."], "values": {"plasma_frequency_eV": 2.85, "rms_fermi_velocity_1e5_m_per_s": 4.57, "resistivity_times_mean_free_path_1e-16_ohm_m2": 32.8, "lowest_plasma_frequency_eV": 0.97, "highest_plasma_frequency_eV": 3.42, "resistivity_times_mean_free_path_along_best_axis_1e-16_ohm_m2": 23.4, "resistivity_times_mean_free_path_along_worst_axis_1e-16_ohm_m2": 167}, "structure": {"cell": {"a": 4.519, "c": 10.81}, "sites": [["Ba", "2g", 0, 0.5, 0.2646], ["Sc", "1a", 0, 0, 0], ["Pd", "1b", 0.5, 0.5, 0], ["Pd", "2g", 0, 0.5, 0.6067], ["As", "1c", 0.5, 0.5, 0.5], ["As", "1d", 0, 0, 0.5], ["As", "2g", 0, 0.5, 0.8631]], "relaxed_in": "r²SCAN", "starting_structure": "a calculated one from the Alexandria database"}, "ground_state": {"method": "r²SCAN", "program": "dft", "energy_above_hull_meV_per_atom": 46, "magnetic_order": "none"}, "notes_on_the_results": {"notes": ["The plasma frequency is 3.42 eV in the ab plane and 0.97 along c, with a root mean square of 2.85. On their own k-mesh, these sums have 0.33 states per eV and atom at the Fermi level.", "The resistivity times λ is 23.4 × 10⁻¹⁶ Ω m² in the ab plane and 167 along c, with a harmonic mean of 32.8."]}, "run_times": {"this_property": ["r²SCAN single point with band energies (10 atoms, 196 k-points, bands at 42 k-points): 26 s on 4 vCPUs (AMD EPYC).", "r²SCAN single point with band energies, 21 runs (10 atoms, 196 k-points): from 15 s (bands at 105 k-points) to 70 s (bands at 1,360 k-points) on 16 vCPUs (AMD EPYC), summing to 17 min.", "BoltzTraP2, band interpolation and Boltzmann transport, 5 runs (10 atoms, 5 bands): from 4 s (42 irreducible k-points) to 22 s (1,507 irreducible k-points) on 4 vCPUs (AMD EPYC), summing to 42 s.", "BoltzTraP2, band interpolation and Boltzmann transport, 2 runs (10 atoms, 5 bands): 79 s (4,125 irreducible k-points) and 9.3 min (10,875 irreducible k-points) on 32 vCPUs.", "Together these used 10 vCPU-hours."]}}